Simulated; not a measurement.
{"material": "amorphous Al₇₃Ca₁₆B₁₁ oxynitride with 7% N", "family": "silicate glasses and oxynitrides", "design": {"base": "Al", "second": "Ca", "second_percent": 16, "third": "B", "third_percent": 11, "fourth": null, "fourth_percent": 0, "nitrogen": 7}, "nominal_atomic_percent": {"Al": 30.78, "B": 4.64, "Ca": 6.75, "N": 4.05, "O": 53.79}, "method": "The learned potential PET-MAD-S 1.6 cooled 6 melts of about 101 atoms (starting temperature 3500 to 3900 K) at 97 to 110 K/ps, with its pressure corrected to DFT's, to 45% of their starting temperature, and then to 300 K in a few ps. r²SCAN+rVV10 then relaxed each glass's atoms and volume at 0 K. Springs kept the hot anions from pairing. So fast a quench leaves more disorder than a real glass has, and the composition may really crystallise or unmix. VASP then calculated the cells in r²SCAN+rVV10 at one k-point, without spin. A cell counts as relaxed if no force is over 0.15 eV/Å. A learned potential proposes how the ions follow a strain or a field, and directions in which it slides are pinned. That can leave one cell's modulus a fifth too high. The moduli are Voigt's averages, an upper bound. Neighbours are counted within 1.32 times the cation's usual distance to its three nearest anions, and their means are over the cations. The mean bond length averages each kind of bond's median. The formation energy is from the elements' crystals and molecules, whose runs had their own cutoff and k-meshes, with no correction. The electrons' responses are plain r²SCAN's. The spectrum is of independent electrons on a finer mesh, with the empty bands raised by HSE06's shift. Tauc's line is fitted where α is 30,000 to 200,000 per cm, and no gap is given where it ends well below the cells' lowest transitions. The index is at 633 nm, from ε∞ in a finite field, with that spectrum's dispersion.", "check_against_measurements": {"summary": "Against measurements on dense films and bulk glasses of oxides and oxynitrides, this method's mean error, and its root-mean-square error in a change, were: density 1% low and 5% (45 cases); Young's modulus 18% low and 21% (29 cases); index 1% high and 3% (34 cases); dielectric constant κ 3% low and 37% (76 cases); Tauc gap 13% low and 23% (31 cases, and 1 with no value). Over amorphous materials of all sorts, they were 1% high and 2% for 50 bond lengths, and 1% high and 13% for 53 coordination numbers. No formation energy or thermal conductivity was compared.", "properties": {"density": {"bar": "met", "least_change_taken_as_resolved": "12%"}, "Young's modulus": {"bar": "missed, with an error in a change of 21% (23% among films), against a bar of 11% and 64% for predicting no change", "least_change_taken_as_resolved": "26%"}, "refractive index": {"bar": "missed, with an error in a change of 4.1% among films, against a bar of 3.5% and 19% for predicting no change", "least_change_taken_as_resolved": "7%"}, "dielectric constant κ": {"bar": "missed, with an error in a change of 37% (45% among films), against a bar of 15% and 90% for predicting no change", "least_change_taken_as_resolved": "57%"}, "Tauc gap": {"bar": "missed, with an error in a change of 23%, against a bar of 9% and 39% for predicting no change", "least_change_taken_as_resolved": "26%"}, "mean bond length": {"bar": "missed, with an error in a change of 2.7% among films, against a bar of 2% and 22% for predicting no change", "least_change_taken_as_resolved": "4%"}, "mean coordination number": {"bar": "missed, with an error in a change of 13% (15% among films), against a bar of 10% and 69% for predicting no change", "least_change_taken_as_resolved": "17%"}}}, "density_g_per_cm3": {"mean": 2.948, "standard_error": 0.03, "cells": 6}, "youngs_modulus_gpa": {"mean": 116.232, "standard_error": 2.304, "cells": 6}, "refractive_index": {"mean": 1.689, "standard_error": 0.01, "cells": 4}, "static_dielectric_constant": {"mean": 8.12, "standard_error": 0.193, "cells": 4}, "tauc_gap_ev": {"mean": 5.244, "standard_error": 0.093, "cells": 4}, "mean_coordination": {"mean": 4.537, "standard_error": 0.052, "cells": 6}, "mean_bond_length_angstrom": {"mean": 1.91, "standard_error": 0.005, "cells": 6}, "formation_energy_ev_per_atom": {"mean": -3.035, "standard_error": 0.004, "cells": 6}, "reuss_lower_bound_on_youngs_modulus_gpa": 101.443, "neighbours": {"Al": {"N": {"number": 0.366, "median_distance_angstrom": 1.865}, "O": {"number": 3.952, "median_distance_angstrom": 1.792}}, "B": {"N": {"number": 0.393, "median_distance_angstrom": 1.415}, "O": {"number": 2.75, "median_distance_angstrom": 1.396}}, "Ca": {"N": {"number": 0.293, "median_distance_angstrom": 2.416}, "O": {"number": 6.195, "median_distance_angstrom": 2.418}}, "N": {"Al": {"number": 2.833, "median_distance_angstrom": 1.865}, "B": {"number": 0.458, "median_distance_angstrom": 1.415}, "Ca": {"number": 0.5, "median_distance_angstrom": 2.416}}, "O": {"Al": {"number": 2.255, "median_distance_angstrom": 1.792}, "B": {"number": 0.236, "median_distance_angstrom": 1.396}, "Ca": {"number": 0.779, "median_distance_angstrom": 2.418}}}, "spectrum": {"note": "Near and below the gap it includes the defect states that so fast a quench leaves.", "photon_energy_ev": [4.2, 4.7, 5.2, 5.7, 6.2, 6.7, 7.2, 7.7, 8.2], "epsilon_2": [0.002, 0.008, 0.021, 0.113, 0.217, 0.371, 0.58, 0.887, 1.162]}, "notes_on_the_results": {"remarks": ["HSE06's highest filled and lowest empty levels at Γ, which may be a defect's, lie 4.73, 3.97, 4.98, 4.73 eV apart in the cells. It puts the six levels on each side of the gap 1.09 eV further apart, on average, than r²SCAN does.", "Tauc's line is fitted to the cells' mean r²SCAN spectrum of independent electrons, raised by that much, where α is 30,000 to 200,000 cm⁻¹. α first reaches 10,000 cm⁻¹ at 5.40 eV and 100,000 cm⁻¹ at 7.15 eV.", "The cells' own indices are 1.710, 1.673, 1.671, 1.702, and those cells' mean density is 2.948 g/cm³."]}, "run_times": ["melt and quench on the learned potential PET-MAD-S 1.6 (with VASP's single points, to correct its pressure), 6 runs (97 to 102 atoms): 5,254 to 6,479 s each on 4 vCPUs (AMD EPYC).", "r²SCAN+rVV10 relaxation in VASP, 6 runs (97 to 102 atoms): 223 to 808 s each on 16 vCPUs (AMD EPYC, Intel Xeon).", "r²SCAN response to a field in VASP, 4 runs (100 to 102 atoms): 791 to 1,341 s each on 16 vCPUs (AMD EPYC, Intel Xeon).", "r²SCAN+rVV10 force constants in VASP, 4 runs (100 to 102 atoms): 423 to 632 s each on 16 vCPUs (AMD EPYC, Intel Xeon).", "r²SCAN+rVV10 elastic constants in VASP, 6 runs (97 to 102 atoms): 592 to 1,063 s each on 16 vCPUs (AMD EPYC, Intel Xeon).", "HSE06 levels in VASP, 4 runs (100 to 102 atoms): 82 to 234 s each on 16 vCPUs (AMD EPYC, Intel Xeon).", "r²SCAN optical spectrum in VASP, 4 runs (100 to 102 atoms): 334 to 978 s each on 16 vCPUs (AMD EPYC)."]}